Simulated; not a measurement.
{"formula": "Ba2Sr(AsO4)2", "space_group": "R-3m", "property": "large polarons", "method": {"name": "r²SCAN, by Fröhlich's model and Feynman's solution of it, from the band masses, the Born charges and the vibrations at Γ", "program": "dft", "known_error": "In our tests on six simple semiconductors and halides, the electrons' coupling lay within 20% of the value that follows from measurements in five (listed by Devreese, arXiv:cond-mat/0004497) and was half of it in CuCl (whose measured phonon we took from memory), and holes, edges of d or f bands and compounds of Pb, Bi or Po weren't tested."}, "notes": ["The remaining notes are on the crystal's structure and ground state.", "The gap in r²SCAN is typically 20 to 30% too narrow, by our tests."], "caution": "Some of these results are doubtful; see the notes after them.", "structure": {"cell": {"a": 5.726, "c": 21.01}, "sites": [["Ba", "6c", 0, 0, 0.2045], ["Sr", "3a", 0, 0, 0], ["As", "6c", 0, 0, 0.4037], ["O", "6c", 0, 0, 0.324], ["O", "18h", 0.1615, 0.8385, 0.5695]], "relaxed_in": "r²SCAN", "starting_structure": "a calculated one, made by putting other elements into a structure from the Materials Project or the Crystallography Open Database and relaxing it with the learned potential PET-OMat"}, "values": {"electron_frohlich_coupling": null, "electron_polaron_binding_meV": null, "electron_polaron_mass_m_e": null, "hole_frohlich_coupling": null, "hole_polaron_binding_meV": null, "hole_polaron_mass_m_e": null, "mean_longitudinal_polar_phonon_meV": null}, "ground_state": {"method": "r²SCAN", "program": "dft", "energy_above_hull_meV_per_atom": 9, "magnetic_order": "none"}, "notes_on_the_results": {"notes": ["A vibration at Γ is imaginary, at 38i cm⁻¹, so the crystal would distort. That vibration's kinetic energy is 50% Sr and 46% O. The model can't be solved with that vibration. ε∞, which doesn't depend on the vibrations, is 3.25."]}, "run_times": {"this_property": ["r²SCAN DFPT Γ-point phonons, permittivity and Born charges with their ground state (13 atoms, 4×4×4 k-mesh, further k-points of its own for the field's response): 20 s on 16 vCPUs (Intel Xeon).", "r²SCAN single point with band energies, 2 runs (13 atoms, 4×4×4 k-mesh, bands at 56 k-points): 15 s each on 4 vCPUs (Intel Xeon).", "Together these used 7.3 vCPU-minutes."]}}